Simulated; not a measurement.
{"series": "Nb on Mg in MgZnO₂", "what_changes": "the dopant's concentration, and with it the shape of its ordered array", "about": "These values are gathered from the members' own records, and the series may have further members that aren't given here. A pair of members is compared in the methods that have both. The methods disagree on it if two put it in opposite orders, each by more than any stated margin, and it's otherwise too close to tell if one is within that margin. Signs are counted likewise. A percentage is null where the mean size is within the margin. Agreement between methods doesn't show that they're right.", "quantities": [{"quantity": "free electrons for each dopant, with holes negative", "methods_and_checks": ["Plane-wave PAW calculations in VASP 6.6.1 (our patched build) of ordered supercells with the undoped lattice, on r²SCAN's structures (with rVV10 in a layered host), with no spin–orbit coupling. Our own script unfolds their bands onto the host's."], "members": [{"member": "3.12% of the Mg sites (6.6×10²⁰ cm⁻³)", "note": "In r²SCAN, TASK and LAK it has a moment.", "r²SCAN": 1.0, "TASK": 1.0, "LAK": 1.0}, {"member": "6.25% of the Mg sites (1.3×10²¹ cm⁻³)", "note": "In HSE06, r²SCAN, TASK and LAK it has a moment.", "HSE06": 1.0, "r²SCAN": 1.0, "TASK": 1.0, "LAK": 1.0}, {"member": "12.5% of the Mg sites (2.6×10²¹ cm⁻³)", "note": "In HSE06, r²SCAN, TASK and LAK it has a moment.", "HSE06": 1.0, "r²SCAN": 1.0, "TASK": 1.0, "LAK": 1.0}], "agreement": {"margin": 0.15, "all methods": {"on_each_member's_sign": {"agree": 3, "disagree": 0}, "on_each_pair's_order": {"agree": 0, "disagree": 0, "too_close_to_tell": 3}}, "TASK against r²SCAN": {"on_each_member's_sign": {"agree": 3, "disagree": 0}, "on_each_pair's_order": {"agree": 0, "disagree": 0, "too_close_to_tell": 3}, "mean_difference": 0.0, "mean_absolute_difference_as_percent_of_the_mean_size": 0.0, "mean_absolute_difference_in_changes_between_members_as_percent_of_their_mean_size": null}, "LAK against r²SCAN": {"on_each_member's_sign": {"agree": 3, "disagree": 0}, "on_each_pair's_order": {"agree": 0, "disagree": 0, "too_close_to_tell": 3}, "mean_difference": 0.0, "mean_absolute_difference_as_percent_of_the_mean_size": 0.0, "mean_absolute_difference_in_changes_between_members_as_percent_of_their_mean_size": null}, "HSE06 against r²SCAN": {"on_each_member's_sign": {"agree": 2, "disagree": 0}, "on_each_pair's_order": {"agree": 0, "disagree": 0, "too_close_to_tell": 1}, "mean_difference": 0.0, "mean_absolute_difference_as_percent_of_the_mean_size": 0.0, "mean_absolute_difference_in_changes_between_members_as_percent_of_their_mean_size": null}}}, {"quantity": "the change in the gap between the host's band edges, at the undoped lattice, in eV", "methods_and_checks": ["Plane-wave PAW calculations in VASP 6.6.1 (our patched build) of ordered supercells with the undoped lattice, on r²SCAN's structures (with rVV10 in a layered host), with no spin–orbit coupling. Our own script unfolds their bands onto the host's. None of these functionals has the carriers' dynamical screening, which narrows a real doped crystal's gap, and only the hybrid has part of their exchange. The gap's narrowing by carriers missed our check: for Si in β-Ga₂O₃ and Zn in GaAs, HSE06 gave only about 12% of that inferred from measurements, and the meta-GGAs about 5%. For 11 isovalent dopants in tetrahedral hosts and In₂O₃, HSE06's change of gap, with the lattice free, always had the measured sign, and a median error of 0.02 eV, or 18% (15 to 34% in the meta-GGAs). It missed our check on the differences between one host's dopants. The array's shape matters. For 147 dopants in two shapes of cell, scaled to one concentration, r²SCAN's change of gap differed by a median of 0.012 eV (28% of it), and for one in ten by over 0.04 eV, or more than its own size. The edges are the host's own, at Γ and at Γ, and each is the mean of any states that the dopant splits, at one k-point of the cell. Its own states, a split-off one or another valley may lie further into the gap."], "members": [{"member": "3.12% of the Mg sites (6.6×10²⁰ cm⁻³)", "note": "In r²SCAN, TASK and LAK it has a moment.", "r²SCAN": -0.026, "TASK": -0.076, "LAK": -0.016}, {"member": "6.25% of the Mg sites (1.3×10²¹ cm⁻³)", "note": "In HSE06, r²SCAN, TASK and LAK it has a moment.", "HSE06": -0.142, "r²SCAN": -0.013, "TASK": -0.097, "LAK": 0.007}, {"member": "12.5% of the Mg sites (2.6×10²¹ cm⁻³)", "note": "In HSE06, r²SCAN, TASK and LAK it has a moment.", "HSE06": -0.209, "r²SCAN": 0.019, "TASK": -0.124, "LAK": 0.054}], "agreement": {"margin": 0.01, "all methods": {"on_each_member's_sign": {"agree": 1, "disagree": 1, "too_close_to_tell": 1}, "on_each_pair's_order": {"agree": 0, "disagree": 3}}, "TASK against r²SCAN": {"on_each_member's_sign": {"agree": 2, "disagree": 1}, "on_each_pair's_order": {"agree": 0, "disagree": 3}, "mean_difference": -0.0923, "mean_absolute_difference_as_percent_of_the_mean_size": 477.6, "mean_absolute_difference_in_changes_between_members_as_percent_of_their_mean_size": 206.7}, "LAK against r²SCAN": {"on_each_member's_sign": {"agree": 2, "disagree": 0, "too_close_to_tell": 1}, "on_each_pair's_order": {"agree": 3, "disagree": 0}, "mean_difference": 0.0217, "mean_absolute_difference_as_percent_of_the_mean_size": 112.1, "mean_absolute_difference_in_changes_between_members_as_percent_of_their_mean_size": 55.6}, "HSE06 against r²SCAN": {"on_each_member's_sign": {"agree": 1, "disagree": 1}, "on_each_pair's_order": {"agree": 0, "disagree": 1}, "mean_difference": -0.178, "mean_absolute_difference_as_percent_of_the_mean_size": 1115.6, "mean_absolute_difference_in_changes_between_members_as_percent_of_their_mean_size": 309.4}}}, {"quantity": "the change in the gap once the lattice is free, in eV", "methods_and_checks": ["Plane-wave PAW calculations in VASP 6.6.1 (our patched build) of ordered supercells with the undoped lattice, on r²SCAN's structures (with rVV10 in a layered host), with no spin–orbit coupling. Our own script unfolds their bands onto the host's. None of these functionals has the carriers' dynamical screening, which narrows a real doped crystal's gap, and only the hybrid has part of their exchange. The gap's narrowing by carriers missed our check: for Si in β-Ga₂O₃ and Zn in GaAs, HSE06 gave only about 12% of that inferred from measurements, and the meta-GGAs about 5%. For 11 isovalent dopants in tetrahedral hosts and In₂O₃, HSE06's change of gap, with the lattice free, always had the measured sign, and a median error of 0.02 eV, or 18% (15 to 34% in the meta-GGAs). It missed our check on the differences between one host's dopants. The array's shape matters. For 147 dopants in two shapes of cell, scaled to one concentration, r²SCAN's change of gap differed by a median of 0.012 eV (28% of it), and for one in ten by over 0.04 eV, or more than its own size. The edges are the host's own, at Γ and at Γ, and each is the mean of any states that the dopant splits, at one k-point of the cell. Its own states, a split-off one or another valley may lie further into the gap. To that is added the undoped host's change of gap, in r²SCAN, under the strain that would free the doped cell."], "members": [{"member": "3.12% of the Mg sites (6.6×10²⁰ cm⁻³)", "note": "In r²SCAN, TASK and LAK it has a moment.", "r²SCAN": -0.038, "TASK": -0.088, "LAK": -0.028}, {"member": "6.25% of the Mg sites (1.3×10²¹ cm⁻³)", "note": "In HSE06, r²SCAN, TASK and LAK it has a moment.", "HSE06": -0.167, "r²SCAN": -0.037, "TASK": -0.121, "LAK": -0.017}, {"member": "12.5% of the Mg sites (2.6×10²¹ cm⁻³)", "note": "In HSE06, r²SCAN, TASK and LAK it has a moment.", "HSE06": -0.261, "r²SCAN": -0.033, "TASK": -0.175, "LAK": 0.003}], "agreement": {"margin": 0.01, "all methods": {"on_each_member's_sign": {"agree": 2, "disagree": 0, "too_close_to_tell": 1}, "on_each_pair's_order": {"agree": 0, "disagree": 3}}, "TASK against r²SCAN": {"on_each_member's_sign": {"agree": 3, "disagree": 0}, "on_each_pair's_order": {"agree": 0, "disagree": 0, "too_close_to_tell": 3}, "mean_difference": -0.092, "mean_absolute_difference_as_percent_of_the_mean_size": 255.6, "mean_absolute_difference_in_changes_between_members_as_percent_of_their_mean_size": null}, "LAK against r²SCAN": {"on_each_member's_sign": {"agree": 2, "disagree": 0, "too_close_to_tell": 1}, "on_each_pair's_order": {"agree": 0, "disagree": 0, "too_close_to_tell": 3}, "mean_difference": 0.022, "mean_absolute_difference_as_percent_of_the_mean_size": 61.1, "mean_absolute_difference_in_changes_between_members_as_percent_of_their_mean_size": null}, "HSE06 against r²SCAN": {"on_each_member's_sign": {"agree": 2, "disagree": 0}, "on_each_pair's_order": {"agree": 0, "disagree": 0, "too_close_to_tell": 1}, "mean_difference": -0.179, "mean_absolute_difference_as_percent_of_the_mean_size": 511.4, "mean_absolute_difference_in_changes_between_members_as_percent_of_their_mean_size": null}}}, {"quantity": "the Fermi level's depth into the conduction band, in eV", "methods_and_checks": ["Plane-wave PAW calculations in VASP 6.6.1 (our patched build) of ordered supercells with the undoped lattice, on r²SCAN's structures (with rVV10 in a layered host), with no spin–orbit coupling. Our own script unfolds their bands onto the host's. The rise of the absorption edge, or of the Fermi level over the valence edge, missed our check: for 10 donors in oxides and GaN, HSE06's was always above the measured one, by a median of 0.24 eV, or 82%, and the meta-GGAs' by 0.23 to 0.29 eV. It had the right order in 39 of the 41 pairs of one lab's samples that differ by over 0.05 eV. Between two shapes of cell, for 120 donors and acceptors in r²SCAN, the dopant's effect on the Fermi level differed by a median of 0.006 eV (2% of its depth), and for one in ten by over 0.04 eV (9%). Its effect on the mass differed by under 4% of the mass for nine in ten."], "members": [{"member": "3.12% of the Mg sites (6.6×10²⁰ cm⁻³)", "note": "In r²SCAN, TASK and LAK it has a moment.", "r²SCAN": 0.745, "TASK": 0.679, "LAK": 0.732}, {"member": "6.25% of the Mg sites (1.3×10²¹ cm⁻³)", "note": "In HSE06, r²SCAN, TASK and LAK it has a moment.", "HSE06": 1.119, "r²SCAN": 1.078, "TASK": 1.0, "LAK": 1.063}, {"member": "12.5% of the Mg sites (2.6×10²¹ cm⁻³)", "note": "In HSE06, r²SCAN, TASK and LAK it has a moment.", "HSE06": 1.657, "r²SCAN": 1.541, "TASK": 1.474, "LAK": 1.526}], "agreement": {"margin": 0.03, "all methods": {"on_each_member's_sign": {"agree": 3, "disagree": 0}, "on_each_pair's_order": {"agree": 3, "disagree": 0}}, "TASK against r²SCAN": {"on_each_member's_sign": {"agree": 3, "disagree": 0}, "on_each_pair's_order": {"agree": 3, "disagree": 0}, "mean_difference": -0.0703, "mean_absolute_difference_as_percent_of_the_mean_size": 6.3, "mean_absolute_difference_in_changes_between_members_as_percent_of_their_mean_size": 1.5}, "LAK against r²SCAN": {"on_each_member's_sign": {"agree": 3, "disagree": 0}, "on_each_pair's_order": {"agree": 3, "disagree": 0}, "mean_difference": -0.0143, "mean_absolute_difference_as_percent_of_the_mean_size": 1.3, "mean_absolute_difference_in_changes_between_members_as_percent_of_their_mean_size": 0.3}, "HSE06 against r²SCAN": {"on_each_member's_sign": {"agree": 2, "disagree": 0}, "on_each_pair's_order": {"agree": 1, "disagree": 0}, "mean_difference": 0.0785, "mean_absolute_difference_as_percent_of_the_mean_size": 6.0, "mean_absolute_difference_in_changes_between_members_as_percent_of_their_mean_size": 16.2}}}, {"quantity": "the electrons' optical mass, in free electron masses", "methods_and_checks": ["Plane-wave PAW calculations in VASP 6.6.1 (our patched build) of ordered supercells with the undoped lattice, on r²SCAN's structures (with rVV10 in a layered host), with no spin–orbit coupling. Our own script unfolds their bands onto the host's. The masses missed our check against measured plasma energies: for 10 pairs of host and dopant, HSE06's median error was 32%, and the meta-GGAs' 19 to 34%. In HSE06, Mo in In₂O₃ got no mass, and counts as a miss. P in Ge was within 1%, Sn in In₂O₃ about 10% too light, C in GaAs 45% too heavy, and Nb in SrTiO₃ 65% too light. Two labs' masses for Al in ZnO themselves differ by a factor of 1.8. Between two shapes of cell, for 120 donors and acceptors in r²SCAN, the dopant's effect on the Fermi level differed by a median of 0.006 eV (2% of its depth), and for one in ten by over 0.04 eV (9%). Its effect on the mass differed by under 4% of the mass for nine in ten."], "members": [{"member": "3.12% of the Mg sites (6.6×10²⁰ cm⁻³)", "note": "In r²SCAN, TASK and LAK it has a moment.", "r²SCAN": 0.442, "TASK": 0.463, "LAK": 0.445}, {"member": "6.25% of the Mg sites (1.3×10²¹ cm⁻³)", "note": "In HSE06, r²SCAN, TASK and LAK it has a moment.", "HSE06": 0.482, "r²SCAN": 0.515, "TASK": 0.528, "LAK": 0.515}, {"member": "12.5% of the Mg sites (2.6×10²¹ cm⁻³)", "note": "In HSE06, r²SCAN, TASK and LAK it has a moment.", "HSE06": 0.562, "r²SCAN": 0.619, "TASK": 0.613, "LAK": 0.615}], "agreement": {"margin": 0.04, "all methods": {"on_each_member's_sign": {"agree": 3, "disagree": 0}, "on_each_pair's_order": {"agree": 3, "disagree": 0}}, "TASK against r²SCAN": {"on_each_member's_sign": {"agree": 3, "disagree": 0}, "on_each_pair's_order": {"agree": 3, "disagree": 0}, "mean_difference": 0.00933, "mean_absolute_difference_as_percent_of_the_mean_size": 2.5, "mean_absolute_difference_in_changes_between_members_as_percent_of_their_mean_size": 15.3}, "LAK against r²SCAN": {"on_each_member's_sign": {"agree": 3, "disagree": 0}, "on_each_pair's_order": {"agree": 3, "disagree": 0}, "mean_difference": -0.000333, "mean_absolute_difference_as_percent_of_the_mean_size": 0.4, "mean_absolute_difference_in_changes_between_members_as_percent_of_their_mean_size": 4.0}, "HSE06 against r²SCAN": {"on_each_member's_sign": {"agree": 2, "disagree": 0}, "on_each_pair's_order": {"agree": 1, "disagree": 0}, "mean_difference": -0.045, "mean_absolute_difference_as_percent_of_the_mean_size": 7.9, "mean_absolute_difference_in_changes_between_members_as_percent_of_their_mean_size": 23.1}}}, {"quantity": "the electrons' optical mass over that of the undoped host's rigid bands with as many, less one, in %", "methods_and_checks": ["Plane-wave PAW calculations in VASP 6.6.1 (our patched build) of ordered supercells with the undoped lattice, on r²SCAN's structures (with rVV10 in a layered host), with no spin–orbit coupling. Our own script unfolds their bands onto the host's. Between two shapes of cell, for 120 donors and acceptors in r²SCAN, the dopant's effect on the Fermi level differed by a median of 0.006 eV (2% of its depth), and for one in ten by over 0.04 eV (9%). Its effect on the mass differed by under 4% of the mass for nine in ten."], "members": [{"member": "3.12% of the Mg sites (6.6×10²⁰ cm⁻³)", "note": "In r²SCAN, TASK and LAK it has a moment.", "r²SCAN": 1.0, "TASK": 1.0, "LAK": 1.0}, {"member": "6.25% of the Mg sites (1.3×10²¹ cm⁻³)", "note": "In HSE06, r²SCAN, TASK and LAK it has a moment.", "HSE06": -1.0, "r²SCAN": 2.0, "TASK": 3.0, "LAK": 2.0}, {"member": "12.5% of the Mg sites (2.6×10²¹ cm⁻³)", "note": "In HSE06, r²SCAN, TASK and LAK it has a moment.", "HSE06": -2.0, "r²SCAN": 3.0, "TASK": 2.0, "LAK": 3.0}], "agreement": {"margin": 8.0, "all methods": {"on_each_member's_sign": {"agree": 0, "disagree": 0, "too_close_to_tell": 3}, "on_each_pair's_order": {"agree": 0, "disagree": 0, "too_close_to_tell": 3}}, "TASK against r²SCAN": {"on_each_member's_sign": {"agree": 0, "disagree": 0, "too_close_to_tell": 3}, "on_each_pair's_order": {"agree": 0, "disagree": 0, "too_close_to_tell": 3}, "mean_difference": 0.0, "mean_absolute_difference_as_percent_of_the_mean_size": null, "mean_absolute_difference_in_changes_between_members_as_percent_of_their_mean_size": null}, "LAK against r²SCAN": {"on_each_member's_sign": {"agree": 0, "disagree": 0, "too_close_to_tell": 3}, "on_each_pair's_order": {"agree": 0, "disagree": 0, "too_close_to_tell": 3}, "mean_difference": 0.0, "mean_absolute_difference_as_percent_of_the_mean_size": null, "mean_absolute_difference_in_changes_between_members_as_percent_of_their_mean_size": null}, "HSE06 against r²SCAN": {"on_each_member's_sign": {"agree": 0, "disagree": 0, "too_close_to_tell": 2}, "on_each_pair's_order": {"agree": 0, "disagree": 0, "too_close_to_tell": 1}, "mean_difference": -4.0, "mean_absolute_difference_as_percent_of_the_mean_size": null, "mean_absolute_difference_in_changes_between_members_as_percent_of_their_mean_size": null}}}, {"quantity": "the rise of the vertical absorption edge with electrons, at the undoped lattice, in eV", "methods_and_checks": ["Plane-wave PAW calculations in VASP 6.6.1 (our patched build) of ordered supercells with the undoped lattice, on r²SCAN's structures (with rVV10 in a layered host), with no spin–orbit coupling. Our own script unfolds their bands onto the host's. None of these functionals has the carriers' dynamical screening, which narrows a real doped crystal's gap, and only the hybrid has part of their exchange. The rise of the absorption edge, or of the Fermi level over the valence edge, missed our check: for 10 donors in oxides and GaN, HSE06's was always above the measured one, by a median of 0.24 eV, or 82%, and the meta-GGAs' by 0.23 to 0.29 eV. It had the right order in 39 of the 41 pairs of one lab's samples that differ by over 0.05 eV."], "members": [{"member": "3.12% of the Mg sites (6.6×10²⁰ cm⁻³)", "note": "In r²SCAN, TASK and LAK it has a moment.", "r²SCAN": 0.722, "TASK": 0.606, "LAK": 0.718}, {"member": "6.25% of the Mg sites (1.3×10²¹ cm⁻³)", "note": "In HSE06, r²SCAN, TASK and LAK it has a moment.", "HSE06": 0.985, "r²SCAN": 1.072, "TASK": 0.906, "LAK": 1.074}, {"member": "12.5% of the Mg sites (2.6×10²¹ cm⁻³)", "note": "In HSE06, r²SCAN, TASK and LAK it has a moment.", "HSE06": 1.456, "r²SCAN": 1.565, "TASK": 1.353, "LAK": 1.582}], "agreement": {"margin": 0.03, "all methods": {"on_each_member's_sign": {"agree": 3, "disagree": 0}, "on_each_pair's_order": {"agree": 3, "disagree": 0}}, "TASK against r²SCAN": {"on_each_member's_sign": {"agree": 3, "disagree": 0}, "on_each_pair's_order": {"agree": 3, "disagree": 0}, "mean_difference": -0.165, "mean_absolute_difference_as_percent_of_the_mean_size": 14.7, "mean_absolute_difference_in_changes_between_members_as_percent_of_their_mean_size": 11.4}, "LAK against r²SCAN": {"on_each_member's_sign": {"agree": 3, "disagree": 0}, "on_each_pair's_order": {"agree": 3, "disagree": 0}, "mean_difference": 0.005, "mean_absolute_difference_as_percent_of_the_mean_size": 0.7, "mean_absolute_difference_in_changes_between_members_as_percent_of_their_mean_size": 2.5}, "HSE06 against r²SCAN": {"on_each_member's_sign": {"agree": 2, "disagree": 0}, "on_each_pair's_order": {"agree": 1, "disagree": 0}, "mean_difference": -0.098, "mean_absolute_difference_as_percent_of_the_mean_size": 7.4, "mean_absolute_difference_in_changes_between_members_as_percent_of_their_mean_size": 4.5}}}, {"quantity": "the lattice's mean linear strain over the dopants' density, in Å³", "methods_and_checks": ["r²SCAN in VASP 6.6.1 (our patched build): the stress of an ordered supercell, relaxed at the undoped lattice, over the host's stiffness. Against measured lattices, for 17 dopants in Si, Ge, diamond, GaAs, GaSb and two oxides, the median error in the strain over the dopants' density was 0.25 Å³, or 9%, with every sign right, which passed our check. In those oxides, Nb's in SrTiO₃ was 1% too large, and Sn's in In₂O₃ 37% too small. It has no layered host."], "members": [{"member": "3.12% of the Mg sites (6.6×10²⁰ cm⁻³)", "note": "In r²SCAN, TASK and LAK it has a moment.", "r²SCAN": 3.16}, {"member": "6.25% of the Mg sites (1.3×10²¹ cm⁻³)", "note": "In HSE06, r²SCAN, TASK and LAK it has a moment.", "r²SCAN": 3.13}, {"member": "12.5% of the Mg sites (2.6×10²¹ cm⁻³)", "note": "In HSE06, r²SCAN, TASK and LAK it has a moment.", "r²SCAN": 3.19}]}]}